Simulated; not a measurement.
{"step": "CHOH* → COH* + H*", "face": "C54-TiSi₂(111)", "about": "Part of a network of reactions for the thermal atomic layer deposition of TiSi2 on itself. The slab was cut from the crystal at rev-vdW-DF2's lattice (a = 4.805, b = 8.267, c = 8.541 Å), and is 6.9 Å thick, with its lowest 42% of atoms held and Si outermost. In rev-vdW-DF2 it had the lowest surface energy of 26 endings of 9 low-index faces that aren't polar, each in its smallest cell, at chemical potentials midway between those of the film's equilibria with its two neighbouring solids. In rev-vdW-DF2's tests of this slab with Cl, CO and an adatom, a finer k-mesh than the energies' moved an energy of adsorption by up to 0.01 eV (1.1%), a wider cell (where the site was the same) by 0.006 eV (0.5%), and more held layers by 0.04 eV (3.5%), where the percentages are of those energies' mean size. The film is taken to be this form of the crystal, though it may grow in another, or be amorphous.", "method": "Plane-wave PAW DFT in our DFT code. rev-vdW-DF2 made the structures and vibrations, from starts that learned potentials proposed, and r²SCAN+rVV10, optB88-vdW and RPBE are single points on those structures. optB88-vdW is close kin to rev-vdW-DF2, so their agreement shows little, and RPBE has no dispersion, so it binds large fragments too weakly. A star marks what is adsorbed. Each fragment is alone in its cell on a clean face, where a film that grows is crowded and rough. Energies are electronic, with no zero-point energy unless they say so. The slab is Ti24Si48, with its lowest 30 atoms held, in a cell of 1.36 nm² by 22.5 Å, with a dipole correction. Its k-mesh is 2×2 shifted for structures and 3×3 for energies, which are extrapolated from a Gaussian smearing of 0.2 eV. Each energy had a search for lower electronic states. rev-vdW-DF2's also tested for a magnet, and the other methods have spin only where it found one. Wavenumbers are with the slab held still, so by the reduced mass the stretch of a bond to one of its atoms is too low, by up to about half where that atom is much the lighter. Reactants and products are each at their lowest found, and apart, from runs that aren't among those timed here. Atoms count as bonded within 1.22 times the sum of their covalent radii plus 0.1 Å, and hollows of different stacking aren't told apart.", "search": "The learned potential PET-MAD began 18 scans and 40 guesses with the bonds half made, and refined the lowest, which it also tried at 24 other places. Another learned potential climbed from 32 copies of the lowest tops. DFT tried 4 of the lowest paths, and a lower one may exist. Moves between sites and conformers are taken to be faster than the step. One calculator jumped between all these structures, which is the likely cause of any warning on its trajectory's energy.", "known_errors": ["Against 15 barriers of small molecules on Ru, Rh, Ir and NiAl, derived from measurements (three are those of functionals that match molecular beams, one of them RPBE), the mean absolute error was 0.41 eV (46% of the mean size) in rev-vdW-DF2, 0.50 (55%) in r²SCAN+rVV10, 0.35 (39%) in optB88-vdW and 0.16 (18%) in RPBE. On average rev-vdW-DF2 put the 7 from the gas 0.56 eV (77%) too low, the 5 splittings on the surface 0.29 eV (31%) too low and the 3 recombinations 0.28 eV (22%) too high. In rev-vdW-DF2, 29 differences between them of over 0.2 eV (0.87 on average) were 58% off, and 86% had the right sign. So rev-vdW-DF2 missed our pass mark (0.2 eV and 25%, with differences under 50% off and 85% right in sign). RPBE met it. Trends between faces are barely tested. No measured case had a halogen, a precursor or a large ligand, or was on Mo or a silicide.", "A random 162 steps were searched again on PET-MAD alone, about three times as hard and from another seed. In rev-vdW-DF2 its top was over 0.1 eV lower (about 14% of a typical barrier) in 24, and that much higher in 11. Only 10 of the lower ones were converged saddles that lead to the products, and those were at most 0.5 eV lower.", "As a test of the program alone, VASP made r²SCAN+rVV10 single points on the same structures for 1099 steps of smaller fragments without spin. Its barriers differed from our DFT code's by a mean 0.004 eV (0.6% of their mean size), and by at most 0.03."], "outcome": "The top is a saddle that was converged on DFT's forces, with a negative curvature along its mode. DFT relaxations from its two sides gave the structures before and after it. Those could stop at 0.05 eV/Å, so either may be a shelf and no true minimum.", "top_above_the_reactants_eV": {"rev-vdW-DF2": 0.72, "r²SCAN+rVV10": 0.78, "optB88-vdW": 0.76, "RPBE": 0.68, "range": "0.10 eV, 14% of their mean size (0.06 eV without RPBE)"}, "reaction_energy_eV": {"rev-vdW-DF2": 0.14, "r²SCAN+rVV10": 0.19, "optB88-vdW": 0.17, "RPBE": 0.22, "range": "0.08 eV, 44% of their mean size (0.05 eV without RPBE)", "signs": "agree"}, "rates": {"about": "By transition-state theory, at kT/h over the highest in free energy of the top and the two sides, with no tunnelling, diffusion or count of equivalent paths. Where two fragments meet, a constant is per site, and is to be multiplied by both coverages. The adsorbate's atoms vibrate harmonically on a rigid slab, with imaginary modes and those under 50 cm⁻¹ raised to that, which understates the entropy of what is loosely bound.", "°C": [200, 300, 400], "forward": {"rev-vdW-DF2_zero_point_change_to_the_top_eV": -0.15, "rev-vdW-DF2_prefactor_over_the_top_at_300_°C_per_s": "1.2e+13", "log10_rate_constant_per_s": {"rev-vdW-DF2": [7.0, 8.1, 8.9], "r²SCAN+rVV10": [6.3, 7.5, 8.4], "optB88-vdW": [6.6, 7.7, 8.6], "RPBE": [7.4, 8.4, 9.2], "range": [1.1, 0.9, 0.8], "range_without_RPBE": [0.7, 0.6, 0.5]}}, "backward": {"rev-vdW-DF2_zero_point_change_to_the_top_eV": -0.02, "rev-vdW-DF2_prefactor_over_the_top_at_300_°C_per_s": "8.2e+12", "log10_rate_constant_per_s": {"rev-vdW-DF2": [6.9, 7.9, 8.7], "r²SCAN+rVV10": [6.7, 7.8, 8.6], "optB88-vdW": [6.8, 7.9, 8.7], "RPBE": [8.1, 9.0, 9.6], "range": [1.4, 1.2, 1.0], "range_without_RPBE": [0.2, 0.1, 0.1]}}}, "in_rev-vdW-DF2": {"apart": {"CHOH*": "C to 1 Si and 1 Ti; O to 1 Ti", "COH*": "C to 2 Si and 2 Ti", "H*": "H to 1 Si and 1 Ti"}, "along_the_path": {"before": {"eV_against_the_top_on_the_structures_mesh": -0.47, "parting_C1–H2_Å": 1.15, "bonded": "C to 1 Si and 1 Ti; H to 1 Ti"}, "top": {"eV_against_the_top_on_the_structures_mesh": 0.0, "parting_C1–H2_Å": 1.7, "bonded": "C to 1 Si and 1 Ti; H to 1 Ti"}, "after": {"eV_against_the_top_on_the_structures_mesh": -0.21, "parting_C1–H2_Å": 2.59, "bonded": "C to 1 Si and 1 Ti; H to 1 Si and 1 Ti"}}, "at_the_top": {"bonds_to_the_slab_Å": {"C1–Si(s)": [1.87], "C1–Ti(s)": [2.03], "H2–Ti(s)": [1.82]}, "own_bonds_Å": {"C1–O3": 1.33, "O3–H4": 0.99}, "bader_charge_e": -1.17, "bader_charges_e": {"C1": -0.4, "H2": -0.24, "O3": -1.08, "H4": 0.55}, "work_function_eV": {"clean": 4.68, "with_it": 4.55}, "d_band_centre_of_the_bonded_atoms_when_clean_eV": 1.13, "largest_move_of_a_slab_atom_Å": 0.45, "wavenumbers_cm-1": "828i 81 193 363 395 497 568 666 1195 1288 1474 3401", "structure_Å": "C1 0.00 0.00 0.82; H2 1.66 -0.26 0.58; O3 -0.28 0.46 2.03; H4 0.02 1.40 2.09; Ti(s) 0.93 0.43 -0.93; Si(s) -0.62 -1.63 0.13"}}, "run_times": ["a search for a fragment's poses with the learned potential PET-MAD (76 atoms): 245 s on 16 vCPUs (Intel Xeon).", "a search for a step's saddles with the learned potential PET-MAD (76 atoms): 454 s on 16 vCPUs (AMD EPYC).", "rev-vdW-DF2 search for a saddle and its ends in our DFT code, with the learned potential PET-MAD choosing the steps, 2 runs (76 atoms): 268 to 3,532 s each on 16 vCPUs (AMD EPYC, Intel Xeon).", "rev-vdW-DF2 relaxation of a slab in our DFT code (72 atoms): 25 s on 16 vCPUs (AMD EPYC).", "rev-vdW-DF2 single point on a slab in our DFT code, with a search for lower electronic states, 3 runs (72 to 76 atoms): 15 to 431 s each on 16 vCPUs (AMD EPYC, Intel Xeon).", "r²SCAN+rVV10 single point on a slab in our DFT code, with a search for lower electronic states, 2 runs (72 to 76 atoms): 68 to 93 s each on 16 vCPUs (AMD EPYC).", "optB88-vdW single point on a slab in our DFT code, with a search for lower electronic states, 2 runs (72 to 76 atoms): 23 to 58 s each on 16 vCPUs (AMD EPYC, Intel Xeon).", "RPBE single point on a slab in our DFT code, with a search for lower electronic states, 2 runs (72 to 76 atoms): 31 to 35 s each on 16 vCPUs (AMD EPYC).", "searches for saddles and their ends with a learned potential, and not DFT (76 atoms): 8 s on one shared H100.", "rev-vdW-DF2 force constants of an adsorbate by finite differences in our DFT code (76 atoms): 302 s on 16 vCPUs (AMD EPYC)."]}